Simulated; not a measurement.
{"formula": "CsGaHP3O10", "space_group": "C2", "property": "electronic permittivity and Born charges", "method": {"name": "HSE06 perturbation theory, with the ions held, on the structure from r²SCAN", "program": "dft", "known_error": "In our tests of HSE06 on 19 crystals without moments, the electronic permittivity was typically 2% from the measured one, and at worst 35% too low, but no tested crystal was molecular or hydrogen-bonded."}, "notes": ["The indices and the reflectance, at normal incidence, hold well below the gap and above the vibrations, and the polarisability is by Clausius and Mossotti's relation. A single permittivity is a mean over directions, and the single index and the reflectance follow from the mean electronic permittivity. The principal indices are listed lowest first, and the birefringence is their spread.", "Tensors have x along a and y in the plane of a and b, and a Born tensor is that of the atom at its site's listed position, with a row for each direction of the field. An element's sites are numbered in the structure's order.", "The remaining notes are on the crystal's structure and ground state.", "The gap in r²SCAN is typically 20 to 30% too narrow, by our tests."], "caution": "Some of these results are doubtful; see the notes after them.", "values": {"electronic_permittivity": 2.36, "refractive_index": 1.54, "principal_refractive_indices": [1.528, 1.532, 1.552], "birefringence": 0.024, "reflectance_below_the_gap": 0.045, "electronic_polarisability_Å3_per_formula_unit": 17.1, "electronic_permittivity_tensor": [[2.35, 0, -0.03], [0, 2.35, 0], [-0.03, 0, 2.39]], "born_charges_e": [{"site": "Cs", "mean": 1.34, "tensor": [[1.14, 0, 0.1], [0, 1.42, 0], [0.08, 0, 1.47]]}, {"site": "Ga", "mean": 3.55, "tensor": [[3.69, 0, -0.34], [0, 3.6, 0], [-0.29, 0, 3.37]]}, {"site": "H", "mean": 1.06, "tensor": [[1.8, 0, -1.33], [0, 0.31, 0], [-1.0, 0, 1.07]]}, {"site": "P1", "mean": 3.45, "tensor": [[2.76, 0, -0.18], [0, 3.3, 0], [0.21, 0, 4.28]]}, {"site": "P2", "mean": 3.44, "tensor": [[3.58, -0.25, 0.35], [-0.49, 3.42, -0.25], [0.02, -0.35, 3.34]]}, {"site": "O1", "mean": -1.6, "tensor": [[-1.24, -0.26, 0.5], [-0.3, -1.39, 0.33], [0.55, 0.36, -2.19]]}, {"site": "O2", "mean": -1.58, "tensor": [[-2.02, -0.44, 0.49], [-0.32, -1.43, -0.15], [0.5, 0.01, -1.29]]}, {"site": "O3", "mean": -1.67, "tensor": [[-1.14, 0.33, -0.23], [0.37, -1.47, 0.82], [-0.35, 0.99, -2.42]]}, {"site": "O4", "mean": -1.7, "tensor": [[-2.38, -0.73, -0.36], [-0.93, -1.58, -0.21], [-0.4, -0.23, -1.14]]}, {"site": "O5", "mean": -1.59, "tensor": [[-1.49, 0.55, 0.13], [0.52, -1.86, -0.36], [0.18, -0.39, -1.4]]}]}, "structure": {"cell": {"a": 9.066, "b": 8.756, "c": 6.23, "beta": 111.88}, "sites": [["Cs", "2a", 0, 0, 0], ["Ga", "2b", 0, 0.6645, 0.5], ["H", "2b", 0, 0.2541, 0.5], ["P", "2a", 0, 0.5678, 0], ["P", "4c", 0.1819, 0.3831, 0.3946], ["O", "4c", 0.0517, 0.6603, 0.8383], ["O", "4c", 0.0596, 0.2568, 0.3579], ["O", "4c", 0.1431, 0.4581, 0.1384], ["O", "4c", 0.1494, 0.8297, 0.534], ["O", "4c", 0.1658, 0.5103, 0.5495]], "relaxed_in": "r²SCAN", "starting_structure": "a measured one from the Crystallography Open Database"}, "ground_state": {"method": "r²SCAN", "program": "dft", "energy_above_hull_meV_per_atom": 0, "magnetic_order": "none"}, "notes_on_the_results": {"notes": ["The structure's stability wasn't tested in HSE06. In r²SCAN a vibration at Γ is imaginary, at 387i cm⁻¹."]}, "run_times": {"this_property": ["HSE06 single point (16 atoms, 12 k-points): 14 s on 16 vCPUs (AMD EPYC).", "HSE06 DFPT permittivity and Born charges with their ground state (16 atoms, 12 k-points, further k-points of its own for the field's response): 48 s on 16 vCPUs (AMD EPYC).", "Together these used 17 vCPU-minutes."]}}